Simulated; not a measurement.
{"formula": "Bi3InTe6", "space_group": "Cmc2_1", "property": "Bader charges", "method": {"name": "r²SCAN+rVV10, with Bader's analysis of the density", "program": "our DFT code", "known_error": "In our tests on over 100 crystals, our DFT code's and VASP's mean charges of an element differed by 0.01 e in the median, and by about 0.3 e at most, in perchlorates, where our DFT code's match a calculation with all the electrons."}, "notes": ["A Bader charge is not an oxidation state: in a salt it's usually smaller, and in an alloy it also counts how the atoms share the space.", "Our own script averages the atoms' charges, and gives any maximum of the density on a bond between two like atoms of a non-metal or metalloid to those atoms.", "The values leave out spin–orbit coupling.", "The remaining notes are on the crystal's structure and ground state.", "The ground state's band edges weren't searched for again with spin–orbit coupling, so its gap with that may be too wide. The ground state's two gaps alone don't show whether spin–orbit coupling has inverted the bands.", "Without spin–orbit coupling, the gap in r²SCAN+rVV10 of a compound of Pb, Bi or Po can be far wider than the real one, as it is in PbTe and Bi₂Te₃.", "With spin–orbit coupling a gap in r²SCAN+rVV10 is usually too narrow, unless the bands are inverted, so it needn't be nearer the real one than the gap without."], "structure": {"cell": {"a": 12.346, "b": 15.426, "c": 7.385}, "sites": [["Bi", "4a", 0, 0.0856, 0], ["Bi", "8b", 0.1822, 0.392, 0.1138], ["In", "4a", 0, 0.3046, 0.665], ["Te", "4a", 0, 0.2741, 0.2973], ["Te", "4a", 0, 0.4648, 0.8462], ["Te", "8b", 0.168, 0.0369, 0.3038], ["Te", "8b", 0.1715, 0.2255, 0.8574]], "relaxed_in": "r²SCAN+rVV10", "starting_structure": "a calculated one from the Alexandria database"}, "values": {"mean_charges_e": {"Bi": 0.84, "In": 0.79, "Te": -0.55}, "mean_basin_volumes_Å3": {"Bi": 27.6, "In": 24.9, "Te": 40.7}}, "ground_state": {"method": "r²SCAN+rVV10", "program": "our DFT code", "energy_above_hull_meV_per_atom": 111, "magnetic_order": "none"}, "run_times": {"this_property": ["Our DFT code, r²SCAN+rVV10 single point with Bader charges (20 atoms, 54 k-points): 40 s on 16 vCPUs (AMD EPYC)."]}}